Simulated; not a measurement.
{"formula": "Mg8CuAu2", "space_group": "C2/m", "property": "plasma frequency and Fermi velocity", "method": {"name": "r²SCAN", "program": "The DFT code and BoltzTraP2 26.3.1", "known_error": "In our tests on 28 metals, its plasma frequencies missed the measured ones by 13% in the median and were mostly too high, most of all in the magnets Fe and FeSn, at 1.7 and 2.6 times the measured."}, "notes": ["BoltzTraP2 interpolated the bands from 6344 irreducible k-points. The sums over the Fermi surface are at 300 K, without spin–orbit coupling. The plasma frequency is Drude's, unscreened. All electrons are taken to have one mean free path λ, which isn't calculated. Correlations that make electrons heavier are left out."], "structure": {"cell": {"a": 15.345, "b": 4.592, "c": 6.511, "beta": 112.75}, "sites": [["Mg", "4i", 0.1014, 0, 0.4372], ["Mg", "4i", 0.1635, 0, 0.9358], ["Mg", "4i", 0.3085, 0, 0.7284], ["Mg", "4i", 0.4792, 0, 0.2211], ["Cu", "2a", 0, 0, 0], ["Au", "4i", 0.3212, 0, 0.3207]], "relaxed_in": "r²SCAN", "starting_structure": "a calculated one from the Alexandria database"}, "values": {"plasma_frequency_eV": 6.21, "rms_fermi_velocity_1e5_m_per_s": 9.77, "resistivity_times_mean_free_path_1e-16_ohm_m2": 13.1, "lowest_plasma_frequency_eV": 5.34, "highest_plasma_frequency_eV": 6.61, "resistivity_times_mean_free_path_along_best_axis_1e-16_ohm_m2": 11.5, "resistivity_times_mean_free_path_along_worst_axis_1e-16_ohm_m2": 17.3}, "ground_state": {"method": "r²SCAN", "program": "dft", "energy_above_hull_meV_per_atom": 49, "magnetic_order": "none"}, "notes_on_the_results": {"notes": ["The plasma frequency is 6.61 eV along b, 6.60 at 2° from c and 5.34 at 2° from the normal to the bc plane, with a root mean square of 6.21. On their own k-mesh, these sums have 0.30 states per eV and atom at the Fermi level.", "The resistivity times λ is 11.5 × 10⁻¹⁶ Ω m² along b, 11.8 along c and 17.3 normal to the bc plane, with a harmonic mean of 13.1."]}, "run_times": {"this_property": ["r²SCAN single point with band energies, 14 runs (11 atoms, 243 k-points): from 9 s (bands at 102 k-points) to 36 s (bands at 1,269 k-points) on 16 vCPUs (AMD EPYC), summing to 5.6 min.", "BoltzTraP2, band interpolation and Boltzmann transport, 4 runs (11 atoms, 8 bands): from 10 s (257 irreducible k-points) to 29 s (2,071 irreducible k-points) on 4 vCPUs (AMD EPYC), summing to 62 s.", "BoltzTraP2, band interpolation and Boltzmann transport (11 atoms, 8 bands, 6,344 irreducible k-points): 3.5 min on 32 vCPUs (AMD EPYC).", "Together these used 3.5 vCPU-hours."]}}